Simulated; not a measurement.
{"formula": "BaSr2Ag9", "space_group": "R-3m", "property": "relaxed structure and formation energy", "method": {"name": "r²SCAN", "program": "dft", "known_error": "On alloys and other crystals with few anions or none in our tests, it missed measured formation enthalpies by 0.05 eV per atom and volumes by 1.5% on average. Its competing phases and elements may have used any of our builds. Put on one zero, their energies agreed within 0.13 meV per atom in nine of ten, but about one magnetic run in fifty ended in another state."}, "notes": ["A learned potential took the relaxation's first steps, and DFT finished it. No distortion of lower symmetry was looked for, except any that an order of spins or orbitals brings, so the crystal may be unstable against one.", "The hull is built from a list of measured and predicted phases of these elements, in the same method. Most of those were relaxed by a learned potential and then loosely by DFT, which in a few left the potential's cell as it was.", "In our tests the cohesive energies of 22 transition metals missed by 0.4 eV per atom on average, and a compound carries its elements' errors in proportion.", "The states at the Fermi level are averaged over about 0.1 eV.", "A label such as Ag1 counts that element's sites, in the structure's order.", "The formation energy is relative to bcc Ba, fcc Sr (ferromagnetic in r²SCAN, unlike the real metal; the moments lower that metal by about 8 meV per Sr atom) and fcc Ag.", "Our list of phases has no other structure of this formula, so none was compared."], "structure": {"cell": {"a": 5.875, "c": 28.072}, "sites": [["Ba", "3a", 0, 0, 0], ["Sr", "6c", 0, 0, 0.1428], ["Ag", "3b", 0, 0, 0.5], ["Ag", "6c", 0, 0, 0.3324], ["Ag", "18h", 0.167, 0.833, 0.2504]], "relaxed_in": "r²SCAN", "before_relaxation": {"source": "a calculated one from the Alexandria database", "space_group": "R-3m", "cell": {"a": 5.925, "c": 28.571}, "sites": [["Ba", "3a", 0, 0, 0], ["Sr", "6c", 0, 0, 0.1426], ["Ag", "3b", 0, 0, 0.5], ["Ag", "6c", 0, 0, 0.3326], ["Ag", "18h", 0.1666, 0.8334, 0.2502]]}}, "values": {"formation_energy_eV_per_atom": -0.197, "energy_above_hull_meV_per_atom": 38, "cohesive_energy_eV_per_atom": 2.82, "band_gap_eV": 0.0, "states_at_fermi_level_per_eV_per_atom": 0.45, "unenhanced_sommerfeld_coefficient_mJ_per_K2_per_mol_of_atoms": 1.06, "density_g_per_cm3": 7.62, "volume_Å3_per_atom": 23.31, "magnetic_order": "none", "dimensions_of_bonding": 3, "is_polar": false, "nearest_neighbours_Å": {"Ag–Ag": 2.86, "Sr–Ag": 3.38, "Ba–Ag": 3.39}, "neighbours": {"Ba": "18 Ag (6 at 3.39 and 12 at 3.75 Å) and 2 Sr at 4.01 Å", "Sr": "12 Ag (6 at 3.38, 3 at 3.46 and 3 at 3.47 Å), 3 Sr at 3.65 Å and 1 Ba at 4.01 Å", "Ag1": "6 Ag at 2.90 Å and 6 Sr at 3.46 Å [icosahedron]", "Ag2": "9 Ag (3 at 2.86, 3 at 2.90 and 3 at 3.39 Å) and 3 Ba at 3.39 Å", "Ag3": "7 Ag at 2.86 to 2.94 Å, 3 Sr (2 at 3.38 and 1 at 3.47 Å) and 2 Ba at 3.75 Å [icosahedron]"}, "lowest_mixture_of_other_formulas": [{"formula": "SrAg5", "space_group": "P6/mmm", "share_of_atoms": 0.5, "formation_energy_eV_per_atom": -0.181, "structure_is_from": "the Materials Project"}, {"formula": "BaAg2", "space_group": "P6/mmm", "share_of_atoms": 0.25, "formation_energy_eV_per_atom": -0.291, "structure_is_from": "the Materials Project"}, {"formula": "SrAg2", "space_group": "Imma", "share_of_atoms": 0.25, "formation_energy_eV_per_atom": -0.287, "structure_is_from": "the Materials Project"}], "energy_above_that_mixture_meV_per_atom": 38}, "notes_on_the_results": {"notes": ["The BaAg₂ in the mixture lies 7 meV per atom below a measured form, which is in space group Imma (COD 2009180).", "No lower state came from starting with parallel spins."]}, "run_times": {"relaxation_and_ground_state": ["The learned potential PET-MAD, first guess at the structure, which DFT may not use (12 atoms): 13 s on 4 vCPUs (AMD EPYC).", "r²SCAN single point, 5 runs (12 atoms): from 11 s (108 k-points, light settings) to 26 s (338 k-points) on 4 vCPUs (AMD EPYC), summing to 91 s.", "r²SCAN relaxation, 2 runs (12 atoms): 10 s (196 k-points, 5 steps) and 13 s (338 k-points, 4 steps) on 16 vCPUs (AMD EPYC).", "r²SCAN single point with band energies (12 atoms, 196 k-points, bands at 98 k-points): 16 s on 16 vCPUs (AMD EPYC).", "Together these used 17 vCPU-minutes."]}}